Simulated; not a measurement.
{"step": "CH3CH(CH3)OH* → CH3C(CH3)OH* + H*", "covered_by": "CO*, 8 in the cell, or 7.8 a nm²", "face": "Ir(111)", "about": "Part of a network of reactions for the thermal atomic layer deposition of Ir on itself. The slab was cut from the crystal at rev-vdW-DF2's lattice (a = 3.859 Å), and is 11.1 Å thick, with its lowest 67% of atoms held. In rev-vdW-DF2's tests of this slab with Cl, CO and an adatom, a finer k-mesh than the energies' moved an energy of adsorption by up to 0.02 eV (1.0%), a wider cell (where the site was the same) by 0.05 eV (2.3%), and more held layers by 0.06 eV (2.9%), where the percentages are of those energies' mean size.", "method": "Plane-wave PAW DFT in our DFT code. rev-vdW-DF2 made the structures and vibrations, from starts that learned potentials proposed, and r²SCAN+rVV10, optB88-vdW and RPBE are single points on those structures. optB88-vdW is close kin to rev-vdW-DF2, so their agreement shows little. RPBE has no dispersion, so it binds large fragments too weakly, to the slab and to each other. A star marks what is adsorbed. Energies are electronic, with no zero-point energy unless they say so. PET-MAD ran with D3 dispersion. The slab is Ir96, with its lowest 64 atoms held, in a cell of 1.03 nm² by 30 Å, with a dipole correction. Its k-mesh is 2×2 shifted for structures and 3×3 shifted for energies, which are extrapolated from a Gaussian smearing of 0.2 eV. Each energy had a search for lower electronic states. rev-vdW-DF2's also tested for a magnet, and the other methods have spin only where it found one. In a bond or a structure the slab's atoms are marked (s) and the layer's (l), and z is from the slab's highest atom under the layer alone. Atoms count as bonded within 1.22 times the sum of their covalent radii plus 0.1 Å, and hollows of different stacking aren't told apart. Wavenumbers are with the slab held still, so by the reduced mass the stretch of a bond to one of its atoms is too low, by up to about half where that atom is much the lighter. The layer is held still too, so the stretch of a heavy atom's bond to one of its light atoms can be several times too low. The layer's copies are spectators, and whatever the equation names is added to them. Every structure has that same count, which stay whole on the slab but are arranged anew, and its energy is taken against the layer alone, as its own search arranged it, which needn't be the lowest way. What is added can squeeze the spectators into the rest of a small cell, which can cost more than on a wide face at this coverage. Only a metal atom that is added, bare or in a complex, may bond to spectators, and not if one of its ligands is their like. Any other bond to one counts as another species, and so as another step. Whether such a layer would form, or last at a process's temperature, isn't tested here. Each reactant and product is at its lowest found, in a cell of its own with the whole layer.", "the_layer_alone_in_rev-vdW-DF2": {"copies_by_their_bonds": {"C to 1 Ir": 8}}, "search": "The learned potential PET-MAD began 18 scans and 40 guesses with the bonds half made, tried tops in 64 further arrangements of the spectators, and refined the lowest. DFT tried 3 of its lowest paths, and a lower one may exist. Moves between sites, of the spectators too, are taken to be faster than the step.", "known_errors": ["Against 15 barriers of small molecules on Ru, Rh, Ir and NiAl, derived from measurements (three are those of functionals that match molecular beams, one of them RPBE), the mean absolute error was 0.41 eV (46% of the mean size) in rev-vdW-DF2, 0.50 (55%) in r²SCAN+rVV10, 0.35 (39%) in optB88-vdW and 0.16 (18%) in RPBE. On average rev-vdW-DF2 put the 7 from the gas 0.56 eV (77%) too low, the 5 splittings on the surface 0.29 eV (31%) too low and the 3 recombinations 0.28 eV (22%) too high. In rev-vdW-DF2, 29 differences between them of over 0.2 eV (0.87 on average) were 58% off, and 86% had the right sign. So rev-vdW-DF2 missed our pass mark (0.2 eV and 25%, with differences under 50% off and 85% right in sign). RPBE met it. Trends between faces are barely tested. No measured case had a halogen, a precursor or a large ligand, or was on Mo or a silicide.", "That check is of clean faces. Among spectators only two values were checked, water's binding among O on Ru and CO's barrier to burning among O on Rh (with 0.44 of a layer, against the measured 0.5), and the mean absolute error was 0.18 eV (20% of the mean size) in rev-vdW-DF2, 0.33 (37%) in r²SCAN+rVV10, 0.18 (21%) in optB88-vdW and 0.27 (30%) in RPBE. These are too few for a pass.", "A lower arrangement may exist. A fragment that is no step's reactant has seldom had such a start.", "Of 161 random states and tops on covered faces, a search twice as long from another seed found one lower by over 0.1 eV for 29 (18%), by 1.12 eV at most, and only a higher one for 25. It found one for 1 of the 2 that had none.", "In 14 random cases with no spin in the narrower cells, VASP's r²SCAN+rVV10 gave the saddles' heights over their two ends within 0.008 eV of this program's on average (1.0% of their mean size), and 0.04 eV at worst."], "outcome": "The top is a saddle that was converged on DFT's forces, with a negative curvature along its mode. DFT relaxations from its two sides gave the structures before and after it. Those could stop at 0.05 eV/Å, so either may be a shelf and no true minimum.", "top_above_the_reactants_eV": {"covered": {"rev-vdW-DF2": 0.69, "r²SCAN+rVV10": 0.75, "optB88-vdW": 0.74, "RPBE": 0.8, "range": "0.11 eV, 15% of their mean size (0.06 eV without RPBE)"}, "clean": {"rev-vdW-DF2": 0.8, "r²SCAN+rVV10": 0.85, "optB88-vdW": 0.86, "RPBE": 0.94}}, "top_above_the_free_molecule_eV": {"covered": {"rev-vdW-DF2": 0.18, "r²SCAN+rVV10": -0.04, "optB88-vdW": 0.12, "RPBE": 1.79, "range": "1.83 eV, 344% of their mean size (0.22 eV without RPBE)", "signs": "differ"}, "clean": {"rev-vdW-DF2": -0.06, "r²SCAN+rVV10": -0.24, "optB88-vdW": -0.05, "RPBE": 0.97}}, "rates": {"about": "By transition-state theory, at kT/h over the highest in free energy of the top and the two sides, with no tunnelling, diffusion or count of equivalent paths. Where two fragments meet, a constant is per site, and is to be multiplied by both coverages. The adsorbate's atoms vibrate harmonically on a rigid slab, with imaginary modes and those under 50 cm⁻¹ raised to that, which understates the entropy of what is loosely bound. They leave out the layer's own vibrations and the entropy of its arrangements. The products apart have no energy here, so no rise to them is counted.", "°C": [200, 300, 400], "forward": {"rev-vdW-DF2_zero_point_change_to_the_top_eV": -0.16, "rev-vdW-DF2_prefactor_over_the_top_at_300_°C_per_s": "8.7e+12", "log10_rate_constant_per_s": {"rev-vdW-DF2": [7.2, 8.3, 9.0], "r²SCAN+rVV10": [6.6, 7.8, 8.6], "optB88-vdW": [6.6, 7.8, 8.6], "RPBE": [6.1, 7.3, 8.2], "range": [1.1, 1.0, 0.8], "range_without_RPBE": [0.6, 0.5, 0.4]}}, "from_the_gas": {"about": "Of an ideal gas that is trapped at every collision, and then either leaves or takes this step, on 15 sites a nm². It assumes a free way to where the path begins, which may be a ready hole in the layer, so the real chance may be orders of magnitude lower.", "collisions_per_site_and_s_at_10_Pa": [10000.0, 9500.0, 8700.0], "log10_chance_per_collision_if_the_way_in_is_free": {"rev-vdW-DF2": [-5.7, -5.4, -5.1], "r²SCAN+rVV10": [-3.3, -3.4, -3.5], "optB88-vdW": [-5.0, -4.8, -4.7], "RPBE": [-22.8, -19.5, -17.2], "range": [19.5, 16.1, 13.7], "range_without_RPBE": [2.4, 2.0, 1.6]}}}, "in_rev-vdW-DF2": {"apart": {"CH3CH(CH3)OH*": "O to 1 Ir", "H*": "H to 1 Ir"}, "along_the_path": {"before": {"eV_against_the_top_on_the_structures_mesh": -0.25, "parting_C5–H6_Å": 1.18, "bonded": "no bond to the slab"}, "top": {"eV_against_the_top_on_the_structures_mesh": 0.0, "parting_C5–H6_Å": 1.8, "bonded": "H to 1 Ir"}, "after": {"eV_against_the_top_on_the_structures_mesh": -0.15, "parting_C5–H6_Å": 2.65, "bonded": "H to 1 Ir"}}, "at_the_top": {"bonds_to_the_slab_Å": {"H6–Ir(s)": [1.68]}, "own_bonds_Å": {"C1–C5": 1.48, "C5–C7": 1.48, "C5–O11": 1.31}, "bader_charge_e": 0.49, "bader_charges_e": {"C1": 0.02, "C5": 0.67, "C7": 0.04, "O11": -1.08}, "work_function_eV": {"the_layer_alone": 6.23, "with_it": 5.09}, "wavenumbers_cm-1": "166i 80 103 119 136 158 164 196 264 390 485 631 687 751 785 886 962 963 1027 1142 1320 1333 1353 1361 1392 1407 1423 1457 1601 2917 2923 2992 3035 3039 3095 3345", "to_the_nearest_spectators_Å": ["H12–O(l) 1.85", "H8–O(l) 2.37", "H4–O(l) 2.51"], "structure_Å": "C1 0.00 0.00 3.04; H2 0.58 0.70 2.43; H3 0.49 -0.08 4.03; H4 0.01 -0.99 2.57; C5 -1.37 0.51 3.26; H6 -1.74 0.80 1.52; C7 -1.58 1.92 3.67; H8 -2.64 2.20 3.67; H9 -1.21 2.01 4.71; H10 -0.99 2.60 3.05; O11 -2.32 -0.33 3.61; H12 -2.10 -1.27 3.41; Ir(s) -1.88 0.89 -0.15; O(l) -2.23 -3.05 2.89; O(l) -4.60 1.07 2.95; O(l) 0.95 -3.29 2.93"}}, "notes": ["In RPBE the reactant lies above the free molecule at this structure, so barriers and rates from that state mean little there."], "doubts": ["The barrier to getting through the layer from the gas has no estimate here, and may be what limits this step.", "Some of these results are doubtful; see the notes after them."], "notes_on_the_results": {"doubts": ["Past the top one product has yet to bond to the surface. DFT didn't follow the rest of the way, so the barrier may be too low."]}, "run_times": ["a search for a fragment's layers with the learned potential PET-MAD (136 atoms): 3,047 s on 16 vCPUs (AMD EPYC).", "anneals by molecular dynamics, and relaxations with a learned potential, and not DFT (112 atoms): 83 s on one shared H100.", "relaxations with a learned potential, and not DFT (112 atoms): 2 s on one shared H100.", "rev-vdW-DF2 relaxation of a slab in our DFT code, 5 runs (112 atoms): 79 to 137 s each on 16 vCPUs (AMD EPYC).", "rev-vdW-DF2 single point on a slab in our DFT code, with a search for lower electronic states, 4 runs (112 to 124 atoms): 76 to 1,524 s each on 16 vCPUs (AMD EPYC, Intel Xeon).", "a search for a fragment's poses with the learned potential PET-MAD (108 atoms): 868 s on 16 vCPUs (AMD EPYC).", "a search for a step's saddles with the learned potential PET-MAD, 2 runs (108 to 124 atoms): 1,651 to 1,777 s each on 16 vCPUs (AMD EPYC, Intel Xeon).", "a search for a fragment's poses among spectators with the learned potential PET-MAD (124 atoms): 700 s on 16 vCPUs (AMD EPYC).", "rev-vdW-DF2 search for a saddle and its ends in our DFT code, with the learned potential PET-MAD choosing the steps (124 atoms): 3,546 s on 16 vCPUs (Intel Xeon).", "r²SCAN+rVV10 single point on a slab in our DFT code, with a search for lower electronic states, 2 runs (112 to 124 atoms): 287 to 306 s each on 16 vCPUs (AMD EPYC).", "optB88-vdW single point on a slab in our DFT code, with a search for lower electronic states, 2 runs (112 to 124 atoms): 125 to 163 s each on 16 vCPUs (Intel Xeon).", "RPBE single point on a slab in our DFT code, with a search for lower electronic states, 2 runs (112 to 124 atoms): 60 to 148 s each on 16 vCPUs (AMD EPYC, Intel Xeon).", "rev-vdW-DF2 force constants of an adsorbate by finite differences in our DFT code, 2 runs (124 atoms): 1,121 to 1,431 s each on 16 vCPUs (AMD EPYC)."]}